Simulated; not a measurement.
{"formula": "Zn2Ti3O8", "space_group": "R-3m", "property": "band gap", "method": {"name": "HSE06, without phonons or spin–orbit coupling, but for the values that name the coupling", "program": "dft", "known_error": "In our tests on 25 oxides of early transition metals to which it gave 2 to 4 eV, HSE06 missed the measured gap, mostly an edge of absorption, by 0.4 eV on average, and was usually too wide."}, "notes": ["Coordinates of k are in the reciprocal axes of the conventional cell."], "values": {"band_gap_eV": 3.6, "gap_type": "indirect", "valence_top_at": "zone-boundary point k = (0, 0.5, 1)", "conduction_bottom_at": "Γ", "least_direct_gap_eV": 3.8, "least_direct_gap_at": "Γ", "band_gap_with_spin_orbit_eV": 3.6}, "structure": {"cell": {"a": 5.96, "c": 14.121}, "sites": [["Zn", "6c", 0, 0, 0.3852], ["Ti", "9d", 0.5, 0, 0.5], ["O", "6c", 0, 0, 0.2435], ["O", "18h", 0.1554, 0.8446, 0.0969]], "relaxed_in": "r²SCAN", "starting_structure": "a calculated one from the Materials Project"}, "ground_state": {"method": "r²SCAN", "program": "dft", "energy_above_hull_meV_per_atom": 92, "band_gap_eV": 2.38, "magnetic_order": "none"}, "notes_on_the_results": {"notes": ["Spin–orbit coupling doesn't change the gap in r²SCAN on this structure, and so is taken not to change HSE06's.", "The remaining notes are on the crystal's structure and ground state.", "The crystal lies 92 meV per atom above another structure of this formula, one from the Materials Project in space group P4_332."]}, "run_times": {"this_property": ["HSE06 single point with band energies (13 atoms, 4×4×4 k-mesh, bands at 2 k-points): 19 s on 16 vCPUs (AMD EPYC).", "r²SCAN+SOC single point with band energies (13 atoms, 4×4×4 k-mesh, with a search for the band edges over many further k-points): 6 s on 16 vCPUs (AMD EPYC).", "Together these used 6.7 vCPU-minutes.", "Of these, the runs added for a study of the band edges with spin–orbit coupling (methods run: r²SCAN+SOC) used 96 vCPU-seconds.", "A calculation may also rest on runs that weren't added for it."]}}